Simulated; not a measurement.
{"formula": "Zr5VFe4", "space_group": "P4/mmm", "property": "Bader charges", "method": {"name": "r²SCAN, with Bader's analysis of the density", "program": "our DFT code", "known_error": "In our tests on over 100 crystals, our DFT code's and VASP's mean charges of an element differed by 0.01 e in the median, and by about 0.3 e at most, in perchlorates, where our DFT code's match a calculation with all the electrons."}, "notes": ["Sites are numbered by element in the order of the structure's list, and are given only where an element's atoms differ by 0.05 e or more.", "A Bader charge is not an oxidation state: in a salt it's usually smaller, and in an alloy it also counts how the atoms share the space.", "Our own script averages the atoms' charges, and gives any maximum of the density on a bond between two like atoms of a non-metal or metalloid to those atoms.", "Electrons between the atoms, as in an electride, count as an atom's unless the density has a maximum there.", "The remaining notes are on the crystal's structure and ground state.", "r²SCAN puts the magnetic metals Cr, Fe and Co too low in energy beside many of their compounds, so one that has been made can seem unstable, most of all where that element is among its competing phases.", "r²SCAN can give a metal moments that are too large, or that the real one lacks, and can choose the wrong order."], "values": {"mean_charges_e": {"Zr": 1.15, "V": -0.57, "Fe": -1.29}, "charges_of_unlike_sites_e": {"Zr1": 1.24, "Zr2": 1.22, "Zr3": 1.02, "Fe1": -1.26, "Fe2": -1.32}, "mean_basin_volumes_Å3": {"Zr": 15.1, "V": 18.9, "Fe": 18.5}}, "structure": {"cell": {"a": 3.238, "c": 16.078}, "sites": [["Zr", "1a", 0, 0, 0], ["Zr", "2g", 0, 0, 0.1948], ["Zr", "2g", 0, 0, 0.3892], ["V", "1d", 0.5, 0.5, 0.5], ["Fe", "2h", 0.5, 0.5, 0.099], ["Fe", "2h", 0.5, 0.5, 0.2952]], "relaxed_in": "r²SCAN", "starting_structure": "a guess, made by putting other elements into a known structure and scaling its cell"}, "ground_state": {"method": "r²SCAN", "program": "our DFT code", "energy_above_hull_meV_per_atom": 96, "magnetic_order": "ferrimagnetic"}, "run_times": {"this_property": ["Our DFT code, r²SCAN single point with Bader charges (20 atoms, 256 k-points, spin-polarised): 91 s on 16 vCPUs (AMD EPYC)."]}}